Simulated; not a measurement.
{"material": "Pt₃Zn on Si(110)", "family": "metallic compounds on silicon and germanium", "design": {"semiconductor": "Si", "face": "(110)", "contact": "Pt3Zn"}, "name": "Pt₃Zn on Si(110)", "semiconductor": "Si", "semiconductor_face": "(110)", "contact": "Pt3Zn", "contact_structure": "relaxed from COD 1522607", "contact_space_group": "Pm-3m", "spin": "none, so any magnetic order is left out", "terminating_element": null, "segregated_element": null, "method": "Periodic cells of alternating semiconductor and contact, each with two interfaces and its own orientation of the contact, which takes the strain. The learned potential PET-MAD chose each cell's endings and arrangement. Our DFT code then relaxed all but the semiconductor's middle in r²SCAN (PAW, 480 eV). A barrier joins r²SCAN's Fermi level to the bulk's HSE06 band edges through the electrostatic potential in that middle, with spin–orbit coupling in the valence edge. It and the interface energy are means of the cell's two interfaces. The interface energy is against the bulk semiconductor and the strained contact, whose strain energy is the learned potential's, at the chemical potentials given, which are in the middle of any range that is left free, and against the pure element for any added atoms. That with no reservoir has each cell at the potentials that favour it least, of those that the two crystals allow. A relaxation has settled once its forces are under 0.12 eV/Å and the next step promises under 0.03 eV, or once they are under 0.35 eV/Å and two steps have gained under 0.03 eV.", "check_against_measurements": {"summary": "This method failed its comparison with measurements on such contacts. Against published barriers of 12 compound contacts on Si and Ge, half of them sputtered nitrides and most with one reading, it was 0.30 eV off (root mean square). The difference between two contacts was 0.36 eV off, which is worse than the 0.26 eV of predicting none, and had the right sign in only 7 of 18 pairs that differ by 0.2 eV or more. Three of the nitrides, including the worst miss, had an amorphous layer at the interface, which the calculation lacks, but it fails without them too. SiGe and interface energies are unchecked. So these values are this method's, and aren't known to be a real contact's.", "properties": {}}, "notes": ["every interface is clean and at 0 K; the search lets the outer 3 to 4 Å of each crystal mix, which for a reactive metal can take up most or all of the contact, as that may be only 11 Å thick", "the search is short and can miss the lowest arrangement, and the barriers have no image lowering or band bending", "the k-mesh is shifted to leave out the zone's centre, so states at a band's very edge aren't sampled; a negative barrier means that the Fermi level lies in the band, and its size is rough", "VASP supplied the band edges' small steps from the k-mesh to the true extrema, and the spin–orbit shift"], "caution": "Some of these results are doubtful; see the notes after them.", "electron_barrier_eV": 0.79, "hole_barrier_eV": 0.33, "hse06_band_gap_eV": 1.12, "interface_energy_J_per_m2": -2.38, "interface_energy_with_no_reservoir_J_per_m2": -1.87, "values_are": "means over the cells", "cells_without_a_result": 0, "barrier_standard_error_eV": 0.29, "barrier_standard_error_is": "from the difference between a cell's two interfaces", "chemical_potentials_against_the_elements_eV": {"Si": 0.0, "Pt": -0.24, "Zn": -0.73}, "cells": [{"contact_face": "(110)", "contact_strains_percent": [-1.3, -1.3], "area_angstrom2": 41.8, "formula": "Pt29Si53Zn6", "electron_barrier_eV": 0.79, "hole_barrier_eV": 0.33, "interface_energy_J_per_m2": -2.38, "rough_electron_barriers_at_the_semiconductors_upper_and_lower_faces_from_the_field_in_its_middle_eV": [0.51, 1.08], "depth_of_the_deepest_atom_whose_bonding_differs_from_the_bulks_angstrom": 4.0, "k_mesh": [4, 4, 1], "largest_force_eV_per_angstrom": 0.105, "relaxation_settled": true, "thickest_mixed_layer_angstrom": 5.3, "contact_atoms": 35, "contact_atoms_over_3.6_angstrom_from_the_semiconductors": 4, "structure_from_the_learned_potential": {"lattice_angstrom": [[3.846, 5.44, 0.0], [-3.846, 5.44, 0.0], [-0.977, 1.528, 36.357]], "species": ["Zn", "Zn", "Pt", "Pt", "Si", "Pt", "Pt", "Si", "Si", "Si", "Pt", "Pt", "Pt", "Si", "Pt", "Pt", "Si", "Si", "Si", "Pt", "Si", "Si", "Si", "Si", "Si", "Si", "Si", "Si", "Si", "Si", "Si", "Si", "Si", "Si", "Si", "Si", "Si", "Si", "Si", "Si", "Si", "Si", "Si", "Si", "Si", "Si", "Si", "Si", "Si", "Si", "Si", "Si", "Si", "Si", "Si", "Si", "Pt", "Si", "Pt", "Si", "Pt", "Si", "Si", "Pt", "Si", "Pt", "Pt", "Si", "Pt", "Si", "Si", "Si", "Pt", "Pt", "Zn", "Zn", "Pt", "Pt", "Pt", "Pt", "Zn", "Zn", "Pt", "Pt", "Pt", "Pt", "Pt", "Pt"], "cartesian_positions_angstrom": [[-2.014, 6.023, -15.504], [2.112, 5.961, -15.429], [1.954, 3.225, -15.245], [-1.836, 3.097, -15.206], [0.07, 9.355, -14.223], [0.025, 6.777, -14.04], [0.28, 1.938, -13.572], [-0.001, 4.297, -14.205], [1.361, 6.235, -12.199], [-1.742, 6.31, -12.457], [3.485, 5.102, -12.279], [-1.73, 3.838, -12.416], [0.995, 3.906, -11.507], [-0.688, 9.069, -10.457], [1.361, 7.531, -10.062], [-1.589, 7.004, -10.012], [0.332, 5.352, -9.67], [-0.292, 1.964, -11.122], [-2.098, 4.606, -10.201], [3.611, 5.661, -9.401], [-1.88, 8.023, -7.778], [0.089, 4.04, -7.687], [-1.948, 2.786, -7.775], [-0.073, 9.564, -7.574], [-1.912, 6.777, -5.779], [1.918, 6.844, -5.817], [-3.869, 5.489, -5.708], [0.025, 5.433, -5.785], [0.0, 9.519, -3.846], [0.0, 4.08, -3.846], [1.923, 2.72, -3.846], [-1.923, 2.72, -3.846], [-1.923, 6.8, -1.923], [1.923, 6.8, -1.923], [-3.846, 5.44, -1.923], [0.0, 5.44, -1.923], [0.0, 9.519, 0.0], [0.0, 4.08, 0.0], [-1.923, 8.159, 0.0], [-1.923, 2.72, 0.0], [-1.923, 6.8, 1.923], [1.923, 6.8, 1.923], [-3.846, 5.44, 1.923], [0.0, 5.44, 1.923], [0.0, 9.519, 3.846], [0.0, 4.08, 3.846], [-1.923, 8.159, 3.846], [-1.923, 2.72, 3.846], [-1.925, 6.829, 5.754], [1.915, 6.742, 5.735], [-3.816, 5.418, 5.814], [-0.037, 5.435, 5.771], [-1.746, 2.32, 7.85], [-0.098, 4.072, 7.696], [-0.127, 9.926, 8.02], [-1.89, 8.325, 7.576], [2.892, 6.218, 9.51], [-2.571, 7.135, 9.49], [-1.752, 4.849, 9.426], [0.563, 5.248, 9.852], [-0.06, 7.462, 9.13], [1.697, 8.245, 10.6], [1.133, 2.615, 11.611], [1.881, 4.804, 11.753], [0.539, 10.406, 11.423], [2.829, 7.417, 12.509], [-0.211, 8.065, 12.164], [0.15, 5.804, 12.956], [-2.196, 6.238, 13.123], [-1.011, 3.684, 14.155], [3.028, 5.899, 14.329], [-1.017, 8.742, 14.29], [0.981, 4.781, 14.984], [0.931, 9.96, 15.195], [0.951, 7.332, 15.631], [1.078, 1.819, 15.571], [2.892, 5.983, 16.738], [-0.915, 5.909, 16.788], [-0.864, 3.248, 16.595], [-0.983, 8.685, 16.726], [0.99, 4.68, 18.175], [0.989, 10.114, 18.166], [0.99, 7.374, 18.222], [0.98, 1.911, 18.188], [-0.941, 8.859, 19.517], [-0.938, 3.423, 19.502], [2.928, 6.114, 19.722], [-0.958, 6.136, 19.729]]}, "structure_relaxed_in_r2scan": {"lattice_angstrom": [[3.846, 5.44, 0.0], [-3.846, 5.44, 0.0], [-0.985, 1.457, 36.425]], "species": ["Zn", "Zn", "Pt", "Pt", "Si", "Pt", "Pt", "Si", "Si", "Si", "Pt", "Pt", "Pt", "Si", "Pt", "Pt", "Si", "Si", "Si", "Pt", "Si", "Si", "Si", "Si", "Si", "Si", "Si", "Si", "Si", "Si", "Si", "Si", "Si", "Si", "Si", "Si", "Si", "Si", "Si", "Si", "Si", "Si", "Si", "Si", "Si", "Si", "Si", "Si", "Si", "Si", "Si", "Si", "Si", "Si", "Si", "Si", "Pt", "Si", "Pt", "Si", "Pt", "Si", "Si", "Pt", "Si", "Pt", "Pt", "Si", "Pt", "Si", "Si", "Si", "Pt", "Pt", "Zn", "Zn", "Pt", "Pt", "Pt", "Pt", "Zn", "Zn", "Pt", "Pt", "Pt", "Pt", "Pt", "Pt"], "cartesian_positions_angstrom": [[-1.988, 6.076, -15.543], [2.114, 5.979, -15.475], [1.983, 3.251, -15.252], [-1.817, 3.075, -15.257], [0.108, 9.338, -14.222], [0.046, 6.762, -14.012], [0.335, 1.939, -13.56], [0.003, 4.295, -14.227], [1.401, 6.212, -12.193], [-1.714, 6.268, -12.454], [3.506, 5.07, -12.269], [-1.715, 3.808, -12.437], [0.992, 3.884, -11.484], [-0.727, 9.054, -10.397], [1.384, 7.52, -10.042], [-1.57, 6.939, -10.006], [0.364, 5.349, -9.664], [-0.304, 1.942, -11.119], [-2.118, 4.536, -10.208], [3.642, 5.642, -9.398], [-1.883, 8.024, -7.754], [0.08, 4.023, -7.688], [-1.976, 2.82, -7.748], [-0.091, 9.573, -7.542], [-1.916, 6.769, -5.768], [1.901, 6.849, -5.806], [-3.884, 5.503, -5.681], [0.021, 5.427, -5.779], [0.0, 9.519, -3.846], [0.0, 4.08, -3.846], [1.923, 2.72, -3.846], [-1.923, 2.72, -3.846], [-1.923, 6.8, -1.923], [1.923, 6.8, -1.923], [-3.846, 5.44, -1.923], [0.0, 5.44, -1.923], [0.0, 9.519, 0.0], [0.0, 4.08, 0.0], [-1.923, 8.159, 0.0], [-1.923, 2.72, 0.0], [-1.923, 6.8, 1.923], [1.923, 6.8, 1.923], [-3.846, 5.44, 1.923], [0.0, 5.44, 1.923], [0.0, 9.519, 3.846], [0.0, 4.08, 3.846], [-1.923, 8.159, 3.846], [-1.923, 2.72, 3.846], [-1.919, 6.838, 5.738], [1.904, 6.818, 5.784], [-3.838, 5.478, 5.751], [-0.021, 5.455, 5.761], [-1.634, 2.31, 7.968], [-0.066, 4.146, 7.7], [-0.307, 10.026, 7.898], [-1.942, 8.308, 7.555], [3.185, 6.283, 9.593], [-2.184, 6.944, 9.454], [-2.188, 4.57, 9.434], [0.091, 5.409, 9.686], [0.05, 7.788, 9.186], [1.796, 8.027, 10.738], [1.186, 2.453, 11.572], [1.676, 4.706, 11.324], [0.422, 10.271, 11.554], [2.975, 7.204, 12.532], [-0.308, 8.012, 12.214], [0.258, 5.689, 12.9], [-2.111, 6.004, 13.154], [-0.988, 3.626, 14.084], [3.064, 5.798, 14.443], [-0.99, 8.664, 14.37], [0.997, 4.699, 14.991], [0.974, 9.83, 15.251], [0.958, 7.216, 15.724], [1.154, 1.67, 15.613], [2.923, 5.885, 16.808], [-0.886, 5.784, 16.874], [-0.797, 3.144, 16.571], [-0.959, 8.579, 16.774], [1.02, 4.609, 18.26], [0.994, 10.043, 18.232], [1.019, 7.289, 18.282], [0.996, 1.848, 18.232], [-0.94, 8.785, 19.565], [-0.92, 3.368, 19.506], [2.956, 6.07, 19.796], [-0.955, 6.087, 19.788]]}}], "notes_on_the_results": {"notes": ["at hole barriers under 0.25 eV the Fermi level is inside r²SCAN's own valence band, whose holes may hold the barrier up", "in its cell the two crystals have mixed, so the interface isn't abrupt: the barrier there is that of the mixed layer found, and not of the contact's own crystal and face, and the interface energy includes the heat of that reaction, as far as this thin cell and short search let it go", "the search could add or remove atoms at the chemical potentials given, as if from a reservoir, and the interface energy includes what that gained; had the two crystals been their only source, with pure elements left over, the same cells would give −1.87 J/m², or less if those elements reacted in turn"]}, "run_times": ["structure search with the learned potential PET-MAD, 3 runs (88 to 136 atoms): 507 to 954 s each on 16 vCPUs (AMD EPYC, Intel Xeon).", "r²SCAN relaxation in our DFT code (88 atoms): 69 s on 16 vCPUs (AMD EPYC).", "r²SCAN single point in our DFT code (88 atoms): 165 s on 16 vCPUs (AMD EPYC)."]}